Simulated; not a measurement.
{"formula": "K2NaAlO3", "space_group": "Cmme", "property": "relaxed structure and formation energy", "method": {"name": "r²SCAN", "program": "dft", "known_error": "On oxides and halides in our tests, it missed measured formation enthalpies by 0.07 eV per atom and volumes by 1% on average. Its competing phases and elements may have used any of our builds. Put on one zero, their energies agreed within 0.13 meV per atom in nine of ten, but about one magnetic run in fifty ended in another state."}, "notes": ["A learned potential took the relaxation's first steps, and DFT finished it. No distortion of lower symmetry was looked for, except any that an order of spins or orbitals brings, so the crystal may be unstable against one.", "The hull is built from a list of measured and predicted phases of these elements, in the same method. Most of those were relaxed by a learned potential and then loosely by DFT, which in a few left the potential's cell as it was.", "A label such as K1 counts that element's sites, in the structure's order.", "The formation energy is relative to bcc K, bcc Na, fcc Al and O₂ molecules.", "Our list of phases has no other structure of this formula, so none was compared.", "The gap in r²SCAN is typically 20 to 30% too narrow, by our tests."], "values": {"formation_energy_eV_per_atom": -2.217, "energy_above_hull_meV_per_atom": 0, "cohesive_energy_eV_per_atom": 4.34, "band_gap_eV": 3.83, "gap_is_direct": false, "least_direct_gap_eV": 3.97, "density_g_per_cm3": 2.75, "volume_Å3_per_atom": 15.17, "magnetic_order": "none", "dimensions_of_bonding": 3, "is_polar": false, "nearest_neighbours_Å": {"Al–O": 1.76, "Na–O": 2.33, "K–O": 2.71}, "neighbours": {"K1": "6 O (2 at 2.74 and 4 at 2.78 Å)", "K2": "8 O (2 at 2.71, 2 at 2.74 and 4 at 3.31 Å), 3 Al (2 at 3.21 and 1 at 3.23 Å) and 4 Na at 3.26 Å", "Na": "4 O at 2.33 Å [NaO₄ tetrahedron, angles 102 to 114°]", "Al": "4 O (2 at 1.76 and 2 at 1.80 Å) [AlO₄ tetrahedron]", "O1": "2 Al at 1.80 Å (180° apart) and 4 K at 2.74 Å", "O2": "1 Al at 1.76 Å, 2 Na at 2.33 Å and 5 K (1 at 2.71, 2 at 2.78 and 2 at 3.31 Å)"}, "shortest_distances_of_other_pairs_Å": {"K–K": 2.94, "Na–Na": 2.94, "Al–Al": 3.6, "Na–Al": 3.84}, "lowest_mixture_of_other_formulas": [{"formula": "K3AlO3", "space_group": "C2/m", "share_of_atoms": 0.5, "formation_energy_eV_per_atom": -2.172, "structure_is_from": "the Materials Project"}, {"formula": "KNa2AlO3", "space_group": "Pnma", "share_of_atoms": 0.5, "formation_energy_eV_per_atom": -2.242, "structure_is_by_analogy": true}], "energy_above_that_mixture_meV_per_atom": -10}, "structure": {"cell": {"a": 5.886, "b": 10.966, "c": 6.58}, "sites": [["K", "4a", 0.25, 0, 0], ["K", "4g", 0, 0.25, 0.3509], ["Na", "4b", 0.25, 0, 0.5], ["Al", "4g", 0, 0.25, 0.842], ["O", "4e", 0.25, 0.25, 0], ["O", "8m", 0, 0.115, 0.6965]], "relaxed_in": "r²SCAN", "before_relaxation": {"source": "a calculated one, made by putting other elements into a structure from the Materials Project or the Crystallography Open Database and relaxing it with the learned potential PET-OMat", "space_group": "Cmme", "cell": {"a": 5.979, "b": 11.174, "c": 6.631}, "sites": [["K", "4a", 0.25, 0, 0], ["K", "4g", 0, 0.25, 0.3515], ["Na", "4b", 0.25, 0, 0.5], ["Al", "4g", 0, 0.25, 0.8426], ["O", "4e", 0.25, 0.25, 0], ["O", "8m", 0, 0.1158, 0.6972]]}}, "notes_on_the_results": {"notes": ["Through its 4 O, Na shares edges with 2 Na, and corners with 4 Al. Through its 4 O, Al shares corners with 4 Na and 2 Al (Al–O–Al 180°). That count leaves out K.", "The relaxed crystal is itself among the listed phases, one from OQMD.", "No moments survive from a start with parallel spins.", "The band gap is indirect, from the zone-boundary point k = (0, 1, 0.5) to Γ. The least direct gap lies at Γ. Here k is in the reciprocal axes of the conventional cell."]}, "run_times": {"relaxation_and_ground_state": ["The learned potential PET-MAD, first guess at the structure, which DFT may not use (14 atoms): 15 s on 4 vCPUs (Intel Xeon).", "r²SCAN single point, 2 runs (14 atoms): 6 s (48 k-points, spin-polarised) and 24 s (200 k-points) on 4 vCPUs (Intel Xeon).", "r²SCAN relaxation (14 atoms, 48 k-points, 5 steps): 12 s on 4 vCPUs (Intel Xeon 6975P-C).", "r²SCAN single point with band energies, 3 runs (14 atoms, 48 k-points): from 5 s (bands at 7 k-points) to 10 s (bands at 15 k-points) on 4 vCPUs, summing to 25 s.", "Together these used 5.5 vCPU-minutes."]}}